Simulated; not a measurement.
{"formula": "Ca5Nb4O15", "space_group": "P-3m1", "property": "electric field gradients and quadrupole couplings", "method": {"name": "r²SCAN", "program": "dft", "known_error": "In our tests on 74 crystals, 83 quadrupole couplings of various elements lay typically 10% from the measured ones, and within 25% four times in five, though small ones can be far off."}, "notes": ["The gradients are for atoms at rest. Vzz is the tensor's principal value of largest size. A coupling is the size of eQVzz/h, for the isotope's tabulated quadrupole moment Q (Stone, IAEA, INDC(NDS)-0833, 2021). A site's number counts its element's sites in the structure's order.", "The remaining notes are on the crystal's structure and ground state.", "In a wide-gap oxide of Ti, V, Nb, Ta, Mo or W, the gap in r²SCAN is typically 0 to 15% below the measured edge of absorption, by our tests."], "structure": {"cell": {"a": 5.576, "c": 11.302}, "sites": [["Ca", "1a", 0, 0, 0], ["Ca", "2d", "1/3", "2/3", 0.2349], ["Ca", "2d", "1/3", "2/3", 0.549], ["Nb", "2c", 0, 0, 0.3218], ["Nb", "2d", "1/3", "2/3", 0.894], ["O", "3e", 0.5, 0, 0], ["O", "6i", 0.1629, 0.8371, 0.8048], ["O", "6i", 0.1727, 0.8273, 0.3948]], "relaxed_in": "r²SCAN", "starting_structure": "a guess, made by putting other elements into another crystal's structure, and relaxing or resizing it with learned potentials"}, "values": {"sites": {"Ca1": {"Vzz_1e21_V_per_m2": -0.95, "asymmetry": 0.0, "isotope": "43Ca", "quadrupole_coupling_size_MHz": 0.937, "highest_NQR_line_MHz": 0.201}, "Ca2": {"Vzz_1e21_V_per_m2": -1.54, "asymmetry": 0.0, "isotope": "43Ca", "quadrupole_coupling_size_MHz": 1.52, "highest_NQR_line_MHz": 0.326}, "Ca3": {"Vzz_1e21_V_per_m2": -1.22, "asymmetry": 0.0, "isotope": "43Ca", "quadrupole_coupling_size_MHz": 1.2, "highest_NQR_line_MHz": 0.257}, "Nb1": {"Vzz_1e21_V_per_m2": 6.59, "asymmetry": 0.0, "Vzz_axis": "along c", "isotope": "93Nb", "quadrupole_coupling_size_MHz": 51.0, "highest_NQR_line_MHz": 8.5}, "Nb2": {"Vzz_1e21_V_per_m2": 3.04, "asymmetry": 0.0, "Vzz_axis": "along c", "isotope": "93Nb", "quadrupole_coupling_size_MHz": 23.5, "highest_NQR_line_MHz": 3.92}, "O1": {"Vzz_1e21_V_per_m2": -1.0, "asymmetry": 0.63, "isotope": "17O", "quadrupole_coupling_size_MHz": 0.621, "highest_NQR_line_MHz": 0.175}, "O2": {"Vzz_1e21_V_per_m2": 0.51, "asymmetry": 0.56, "isotope": "17O", "quadrupole_coupling_size_MHz": 0.314, "highest_NQR_line_MHz": 0.089}, "O3": {"Vzz_1e21_V_per_m2": -2.69, "asymmetry": 0.35, "isotope": "17O", "quadrupole_coupling_size_MHz": 1.67, "highest_NQR_line_MHz": 0.489}}}, "ground_state": {"method": "r²SCAN", "program": "dft", "energy_above_hull_meV_per_atom": 94, "magnetic_order": "none"}, "notes_on_the_results": {"notes": ["By Löwdin's projections, Nb1's d orbitals hold 3.12 electrons, and dxy + dx²−y² − (dxz + dyz)/2 − dz² is +0.10, with z along the axis of Vzz; Nb2's d orbitals hold 3.10 electrons, and dxy + dx²−y² − (dxz + dyz)/2 − dz² is +0.02, with z along the axis of Vzz. These counts move charge from anions to cations, so they compare only between sites with like neighbours, and to about 0.03 electron. A positive imbalance makes Vzz more positive, but uneven p orbitals, which aren't counted, often outweigh it."]}, "run_times": {"this_property": ["r²SCAN single point with electric field gradients (24 atoms, 196 k-points): 7 s on 16 vCPUs (AMD EPYC).", "r²SCAN single point (24 atoms, 196 k-points): 9 s on 16 vCPUs (AMD EPYC).", "Together these used 4.3 vCPU-minutes."]}}